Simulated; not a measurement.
{"material": "amorphous SiO₂/largely crystalline HfO₂ with an oxide layer of Tc", "family": "dipole layers between amorphous silica and largely crystalline hafnia", "design": {"dopant": "Tc", "codopant": null, "share": 50}, "added_cations_1e14_per_cm2": {"Tc": 7.26}, "method": "Learned potentials made this structure. NEP89 quenched the two films, and PET-MAD relaxed them, and then, with every mass set to 25 u, melted the middle of the stack at 5000 K, held it at 3200 K for 4.5 ps, cooled it to 1400 K in 9 ps and then to 100 K, and relaxed it. r²SCAN at 500 eV (PAW, Γ point, dipole correction) then relaxed it for up to 12 steps, towards 0.12 eV/Å. Atoms tagged 0 stayed where the potentials put them, and those tagged 2 moved as one body. The undoped stacks' and crystalline oxides' values were calculated beforehand in the DFT code, with the same PAW files. A threshold shift is the vacuum step of a blank, which is the same stack with a layer of HfO₂, less this stack's. In trials with Tc alone, no chain of bonds joined the silica to the hafnia in 8 of 11 cells. The shift of such a cell is that of two separate faces with the oxide between them, and not of a bonded gate stack.", "check_against_measurements": "This method missed its check: for six elements, differences between mean shifts were 0.32 V off, where 0.25 was allowed and predicting no change gives 0.44. That supports a large change's direction, and not its size. The other quantities are unchecked. No measured shift was compared for Tc.", "limits": "There is no silicon channel, gate metal or fixed charge, and the layer was put at the interface by hand. The potentials have no explicit long-range electrostatics. PET-MAD's energies favour large dipoles more than r²SCAN's do, so it probably exaggerates differences between layers. The slab's free faces can set its gap. The melt's height is fixed by an assumed volume for each oxide, which the added thickness mostly repeats.", "note": "This is one small glass. Its step scatters from glass to glass by 0.6 to 1.2 V, depending on the layer, so only the mean of many is a prediction. A state's shares are as the DFT code divides it among the atoms, and another division would give other shares.", "zero_of_the_shifts": "The blank only adds HfO₂ to HfO₂, which should shift nothing, yet its vacuum step lies 0.26 ± 0.05 V from that of the stack with no layer, for an unknown cause. So the zero of these shifts is unsure by about that much, and those from the blank were mostly more negative than the measured ones.", "left_out_of_the_mean_because": "the gap was under 0.2 eV", "r2SCAN": {"vacuum_step_hafnia_less_silica_eV": -2.034, "slab_gap_eV": 0.048, "highest_filled_state_shares": {"O": 0.92, "Si": 0.05, "Hf": 0.0, "Tc": 0.03}, "lowest_empty_state_shares": {"O": 0.51, "Si": 0.01, "Hf": 0.02, "Tc": 0.46}, "threshold_shift_V": 0.257, "largest_force_left_eV_per_angstrom": 0.165, "dopants": {"Tc": {"effective_coordination_number": 3.92, "oxygen_bond_angstrom": 1.721, "share_of_its_oxygens_on_Si": 0.12, "share_of_its_oxygens_on_Hf": 0.33}}, "Si_O_Si_bridges": 45, "oxygens_on_one_Si": 6, "O_O_bonds": 0}, "structure_from_the_learned_potentials": {"cell_angstrom": [10.5, 10.5, 33.0], "elements": "O O Si O Si Si Si O O O O Si O O O O O O O Si O Si O Si O Si Si O O Si O Si O O O O O Si O O Si O Si Si O O Si O O O O Si Si O O O Si O Si O O O O O O O O Si O Si Si O O O O O Hf O O Hf Hf Hf O O Hf O O O O O Hf O O Hf Hf Hf Hf O O O O O Hf O Hf O O O Hf O O O O O O O Hf Hf Hf Hf Hf O Hf Hf O O O O O O Hf O O Hf O O O Hf O O Hf O O O O O O O O O Tc O O Tc O Tc Tc Tc O O O O O O O O Tc O O O Tc O Tc O O O O O O O", "tags": "101011100100100101101010100100100100001110111010000001001110011101100010112121111111211222211212121111211221211222221111112121111111211112211111111111111111111111111111111111111111", "positions_angstrom": [[3.626, 1.497, 10.218], [4.858, 1.587, 7.787], [4.994, 6.902, 9.664], [4.294, 5.002, 6.865], [0.07, 2.572, 11.898], [3.177, 2.191, 11.627], [0.061, 6.312, 15.936], [9.667, 4.363, 6.27], [8.791, 8.791, 8.413], [4.774, 3.156, 14.842], [9.619, 6.216, 7.933], [8.195, 3.984, 6.891], [4.128, 5.986, 10.662], [8.882, 0.385, 5.318], [7.023, 5.058, 6.534], [10.08, 3.306, 10.516], [2.601, 3.229, 6.054], [3.874, 1.304, 12.81], [7.637, 2.409, 10.673], [2.325, 1.642, 6.155], [0.851, 5.607, 14.731], [7.65, 1.052, 6.164], [1.574, 2.017, 11.701], [9.894, 7.629, 8.67], [5.722, 8.484, 12.922], [5.708, 5.776, 7.122], [1.197, 8.036, 6.394], [9.924, 6.15, 12.589], [0.794, 8.129, 7.991], [0.125, 5.529, 6.839], [5.831, 8.118, 10.348], [8.999, 10.402, 8.419], [2.305, 1.253, 7.758], [4.459, 6.058, 13.187], [0.942, 1.291, 5.412], [7.701, 0.554, 7.716], [5.988, 5.991, 8.71], [3.509, 1.893, 8.664], [7.242, 10.218, 11.458], [7.93, 7.621, 11.793], [3.581, 5.327, 12.036], [0.524, 9.231, 5.541], [6.688, 8.658, 11.642], [4.494, 7.658, 13.672], [0.175, 3.692, 13.071], [8.339, 3.732, 8.487], [0.64, 5.249, 13.153], [3.242, 3.494, 8.674], [4.696, 9.592, 7.23], [5.389, 7.23, 6.461], [7.774, 2.646, 6.112], [4.857, 0.524, 6.529], [4.173, 8.086, 7.138], [8.268, 5.158, 10.738], [3.883, 7.493, 8.632], [3.593, 0.827, 5.546], [8.54, 3.672, 10.093], [2.544, 0.573, 16.17], [8.999, 6.514, 11.317], [1.544, 5.079, 7.499], [6.196, 0.616, 5.631], [9.46, 1.408, 12.234], [3.734, 3.702, 11.864], [9.963, 7.247, 10.23], [0.556, 6.672, 5.773], [9.193, 0.426, 9.908], [1.989, 5.53, 12.313], [10.387, 0.167, 5.898], [2.803, 8.039, 6.278], [2.924, 4.26, 7.269], [8.288, 0.958, 11.155], [10.269, 0.291, 7.509], [5.055, 2.733, 24.409], [8.543, 0.863, 24.895], [6.075, 4.498, 25.858], [0.102, 0.507, 20.188], [1.801, 6.244, 26.835], [5.014, 6.219, 24.397], [4.444, 3.659, 19.768], [9.014, 1.14, 22.899], [0.024, 2.52, 19.958], [3.418, 0.777, 21.035], [7.678, 0.956, 16.581], [8.483, 8.166, 24.826], [9.486, 0.996, 26.612], [7.238, 10.161, 23.161], [3.074, 1.03, 23.052], [6.074, 0.998, 25.865], [8.272, 2.745, 26.959], [3.13, 7.996, 26.796], [6.963, 6.25, 25.24], [7.293, 8.934, 16.327], [6.94, 4.412, 21.663], [1.801, 9.742, 26.838], [4.049, 7.958, 24.943], [6.964, 2.747, 25.24], [5.019, 4.478, 21.526], [8.27, 6.24, 26.955], [0.04, 8.295, 20.196], [6.49, 0.333, 19.104], [7.556, 6.392, 23.3], [9.732, 2.955, 21.742], [9.488, 4.496, 26.6], [9.722, 7.585, 15.369], [1.395, 6.246, 23.076], [3.126, 0.994, 26.786], [0.049, 2.738, 25.896], [3.256, 2.996, 17.226], [6.964, 9.748, 25.243], [8.471, 4.561, 24.834], [2.52, 6.148, 24.936], [8.269, 9.742, 26.965], [0.048, 6.243, 25.899], [0.048, 9.742, 25.908], [6.073, 7.998, 25.866], [0.761, 4.491, 27.672], [4.086, 4.479, 24.973], [4.081, 0.992, 24.954], [1.301, 6.933, 19.191], [1.728, 2.803, 23.033], [8.584, 4.55, 22.744], [1.899, 6.456, 21.144], [9.486, 7.996, 26.608], [8.974, 7.844, 22.838], [3.128, 4.498, 26.784], [8.341, 9.741, 13.999], [3.051, 7.866, 23.104], [2.581, 2.761, 24.956], [4.618, 5.358, 17.404], [7.736, 2.667, 23.376], [3.574, 7.858, 21.108], [2.487, 9.753, 24.953], [0.76, 0.996, 27.682], [1.361, 9.767, 23.196], [3.206, 0.673, 18.938], [3.456, 4.265, 22.879], [0.515, 1.204, 23.446], [1.8, 2.743, 26.833], [0.759, 7.99, 27.68], [9.831, 6.142, 22.18], [6.452, 10.479, 21.324], [4.81, 6.321, 21.086], [4.962, 9.718, 24.445], [0.703, 4.409, 23.473], [5.242, 1.545, 21.419], [9.47, 5.15, 16.526], [1.889, 2.389, 20.962], [0.456, 9.389, 13.448], [0.464, 7.928, 23.613], [7.387, 4.67, 18.782], [1.927, 0.568, 17.717], [9.868, 9.737, 22.447], [2.242, 5.025, 18.792], [6.24, 7.672, 16.628], [6.662, 1.841, 13.38], [9.821, 9.317, 14.665], [9.392, 9.652, 20.186], [8.807, 5.343, 18.24], [8.677, 2.252, 18.831], [3.107, 8.35, 13.692], [2.896, 7.898, 19.214], [5.195, 0.478, 15.249], [8.85, 9.719, 18.615], [4.728, 9.519, 21.0], [8.022, 8.673, 21.046], [5.443, 8.035, 18.063], [7.232, 1.545, 18.075], [1.159, 9.588, 17.953], [5.116, 7.477, 15.25], [10.24, 10.445, 15.86], [5.145, 1.697, 14.092], [0.888, 6.734, 17.233], [3.702, 4.246, 18.249], [8.91, 6.928, 18.784], [7.218, 6.267, 16.816], [0.857, 1.942, 18.06], [8.316, 0.717, 20.974], [2.19, 9.672, 21.402], [10.084, 4.535, 19.205], [6.07, 2.729, 17.767]]}, "structure_after_r2SCAN": {"cell_angstrom": [10.5, 10.5, 33.0], "elements": "O O Si O Si Si Si O O O O Si O O O O O O O Si O Si O Si O Si Si O O Si O Si O O O O O Si O O Si O Si Si O O Si O O O O Si Si O O O Si O Si O O O O O O O O Si O Si Si O O O O O Hf O O Hf Hf Hf O O Hf O O O O O Hf O O Hf Hf Hf Hf O O O O O Hf O Hf O O O Hf O O O O O O O Hf Hf Hf Hf Hf O Hf Hf O O O O O O Hf O O Hf O O O Hf O O Hf O O O O O O O O O Tc O O Tc O Tc Tc Tc O O O O O O O O Tc O O O Tc O Tc O O O O O O O", "tags": "101011100100100101101010100100100100001110111010000001001110011101100010112121111111211222211212121111211221211222221111112121111111211112211111111111111111111111111111111111111111", "positions_angstrom": [[3.655, 1.491, 10.216], [4.858, 1.587, 7.787], [4.997, 6.896, 9.651], [4.294, 5.002, 6.865], [0.087, 2.537, 11.88], [3.199, 2.16, 11.625], [0.24, 6.364, 15.884], [9.667, 4.363, 6.27], [8.791, 8.791, 8.413], [4.938, 2.938, 14.883], [9.619, 6.216, 7.933], [8.195, 3.984, 6.891], [4.158, 5.975, 10.67], [8.882, 0.385, 5.318], [7.023, 5.058, 6.534], [10.092, 3.269, 10.501], [2.601, 3.229, 6.054], [3.892, 1.242, 12.803], [7.653, 2.39, 10.678], [2.325, 1.642, 6.155], [0.925, 5.564, 14.682], [7.65, 1.052, 6.164], [1.598, 1.991, 11.698], [9.894, 7.629, 8.67], [5.686, 8.476, 12.859], [5.708, 5.776, 7.122], [1.197, 8.036, 6.394], [9.939, 6.12, 12.577], [0.794, 8.129, 7.991], [0.125, 5.529, 6.839], [5.849, 8.108, 10.314], [8.999, 10.402, 8.419], [2.305, 1.253, 7.758], [4.46, 6.03, 13.194], [0.942, 1.291, 5.412], [7.701, 0.554, 7.716], [5.988, 5.991, 8.71], [3.509, 1.893, 8.664], [7.265, 10.181, 11.431], [7.908, 7.563, 11.809], [3.6, 5.295, 12.021], [0.524, 9.231, 5.541], [6.7, 8.631, 11.607], [4.602, 7.596, 13.721], [0.197, 3.66, 13.05], [8.339, 3.732, 8.487], [0.661, 5.213, 13.111], [3.242, 3.494, 8.674], [4.696, 9.592, 7.23], [5.389, 7.23, 6.461], [7.774, 2.646, 6.112], [4.857, 0.524, 6.529], [4.173, 8.086, 7.138], [8.283, 5.127, 10.744], [3.883, 7.493, 8.632], [3.593, 0.827, 5.546], [8.549, 3.649, 10.085], [2.766, 1.063, 16.056], [9.002, 6.487, 11.31], [1.544, 5.079, 7.499], [6.196, 0.616, 5.631], [9.484, 1.37, 12.23], [3.762, 3.668, 11.891], [9.95, 7.244, 10.232], [0.556, 6.672, 5.773], [9.211, 0.422, 9.905], [2.005, 5.506, 12.265], [10.387, 0.167, 5.898], [2.803, 8.039, 6.278], [2.924, 4.26, 7.269], [8.301, 0.937, 11.15], [10.269, 0.291, 7.509], [5.176, 3.076, 24.312], [8.653, 1.183, 24.796], [6.185, 4.838, 25.767], [0.25, 0.908, 20.092], [1.911, 6.584, 26.744], [5.13, 6.558, 24.282], [4.753, 3.946, 19.727], [9.157, 1.486, 22.8], [0.253, 2.956, 19.873], [3.597, 1.092, 20.962], [7.925, 1.261, 16.481], [8.596, 8.511, 24.752], [9.596, 1.335, 26.522], [7.38, 10.392, 23.056], [3.202, 1.362, 22.968], [6.184, 1.337, 25.775], [8.382, 3.085, 26.869], [3.24, 8.336, 26.706], [7.073, 6.59, 25.149], [7.428, 9.146, 16.286], [7.014, 4.779, 21.694], [1.911, 10.081, 26.748], [4.155, 8.301, 24.842], [7.074, 3.086, 25.15], [5.12, 4.9, 21.485], [8.38, 6.58, 26.864], [0.25, 8.708, 20.092], [6.667, 0.776, 18.98], [7.684, 6.756, 23.225], [9.878, 3.292, 21.634], [9.598, 4.836, 26.509], [9.944, 7.669, 15.319], [1.48, 6.591, 23.016], [3.236, 1.333, 26.695], [0.159, 3.078, 25.806], [3.578, 3.316, 17.208], [7.074, 10.087, 25.152], [8.576, 4.914, 24.752], [2.639, 6.494, 24.853], [8.379, 10.081, 26.875], [0.158, 6.583, 25.808], [0.158, 10.081, 25.817], [6.183, 8.337, 25.776], [0.871, 4.831, 27.582], [4.203, 4.821, 24.896], [4.202, 1.332, 24.868], [1.283, 7.052, 19.132], [1.862, 3.15, 22.952], [8.716, 4.902, 22.675], [1.971, 6.722, 21.084], [9.596, 8.336, 26.518], [9.077, 8.224, 22.76], [3.238, 4.837, 26.694], [8.406, 9.604, 13.894], [3.131, 8.214, 22.99], [2.703, 3.101, 24.872], [4.823, 5.737, 17.432], [7.906, 3.008, 23.308], [3.585, 8.204, 20.943], [2.614, 10.086, 24.871], [0.87, 1.336, 27.591], [1.504, 10.102, 23.11], [3.397, 0.992, 18.852], [3.561, 4.616, 22.815], [0.647, 1.549, 23.367], [1.91, 3.082, 26.742], [0.869, 8.33, 27.589], [9.94, 6.514, 22.101], [6.603, 10.719, 21.208], [4.873, 6.694, 20.923], [5.077, 10.059, 24.346], [0.795, 4.738, 23.394], [5.426, 1.774, 21.393], [9.561, 5.314, 16.545], [2.081, 2.745, 20.884], [0.36, 9.016, 12.894], [0.557, 8.287, 23.55], [7.664, 5.043, 19.068], [2.143, 1.007, 17.599], [10.033, 10.09, 22.317], [2.479, 5.226, 18.848], [6.403, 7.882, 16.622], [6.713, 1.658, 13.296], [9.988, 9.231, 14.301], [9.601, 10.026, 20.111], [8.971, 5.672, 18.255], [8.927, 2.637, 18.716], [3.229, 8.272, 14.017], [2.811, 8.154, 19.103], [5.283, 0.222, 15.142], [9.014, 10.116, 18.554], [4.847, 9.8, 20.844], [8.207, 9.002, 20.899], [5.432, 8.396, 17.891], [7.488, 1.925, 17.948], [1.256, 10.096, 17.723], [5.474, 7.4, 15.178], [10.636, 10.512, 15.178], [5.22, 1.506, 14.056], [1.131, 6.757, 17.141], [3.961, 4.564, 18.249], [9.353, 7.268, 18.726], [7.417, 6.547, 17.092], [1.119, 2.402, 17.981], [8.443, 1.043, 20.9], [2.31, 10.032, 21.302], [10.387, 4.95, 19.198], [6.413, 3.173, 17.597]]}, "run_times": ["melt and quench of 2 cells with the learned potential PET-MAD, 64 runs (180 atoms): 2,883 to 8,793 s each on 4 vCPUs (AMD EPYC, Intel Xeon).", "r²SCAN relaxation, 114 runs (180 atoms): 167 to 1,161 s each on 16 vCPUs (AMD EPYC, Intel Xeon).", "HSE06 single point, 4 runs (180 atoms): 916 to 1,909 s each on 16 vCPUs (AMD EPYC, Intel Xeon).", "r²SCAN relaxation (180 atoms): 895 s on 16 vCPUs (AMD EPYC)."]}